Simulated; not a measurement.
{"formula": "PrAl3(BO3)4", "space_group": "C2/c", "property": "band gap", "method": {"name": "HSE06, without phonons or spin–orbit coupling", "program": "our DFT code"}, "notes": ["Real 4f levels can lie within the gap, and absorb light below it.", "The remaining notes are on the crystal's structure and ground state.", "Pr is calculated as trivalent, with its 4f electrons held in the core, so their moment and levels are left out. Its PAW file is pslibrary's, regenerated with an added f projector that was set by agreement with VASP.", "Pr's filled 4f level can really lie above the anions' bands, and narrow the gap greatly. Pr₂O₃'s measured optical gap is 3.9 eV (quoted by Boust et al., arXiv:2110.00400), while in our test HSE06 gave 5.3 with Pr's 4f shell frozen."], "structure": {"cell": {"a": 7.282, "b": 9.377, "c": 11.157, "beta": 103.49}, "sites": [["Pr", "4e", 0, 0.0379, 0.25], ["Al", "4e", 0, 0.5899, 0.25], ["Al", "8f", 0.0556, 0.251, 0.5286], ["B", "8f", 0.1925, 0.3159, 0.2222], ["B", "8f", 0.2478, 0.4709, 0.9938], ["O", "8f", 0.0614, 0.2454, 0.1365], ["O", "8f", 0.0941, 0.3982, 0.9252], ["O", "8f", 0.0964, 0.0999, 0.9402], ["O", "8f", 0.1604, 0.2622, 0.7055], ["O", "8f", 0.1861, 0.4584, 0.2432], ["O", "8f", 0.2489, 0.1189, 0.4958]], "relaxed_in": "r²SCAN", "starting_structure": "a calculated one from the Materials Project"}, "values": {"band_gap_eV": 6.83, "gap_type": "direct", "valence_top_at": "Γ", "conduction_bottom_at": "Γ", "least_direct_gap_eV": 6.83}, "ground_state": {"method": "r²SCAN", "program": "our DFT code", "energy_above_hull_meV_per_atom": 0, "band_gap_eV": 5.64, "magnetic_order_without_4f_moments": "none"}, "notes_on_the_results": {"on_the_method": {"known_error": "In our tests on 19 crystals other than halides to which it gave over 6 eV, HSE06 missed the measured gap, mostly an edge of absorption, by 0.65 eV on average, and was usually too narrow."}}, "run_times": {"this_property": ["Our DFT code, HSE06 single point with band energies (40 atoms, 18 k-points, bands at 4 k-points): 2.6 min on 16 vCPUs (AMD EPYC)."]}}